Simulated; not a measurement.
{"formula": "TiTaSb", "space_group": "I4/mmm", "property": "magnetic moments under pressure", "method": {"name": "r²SCAN, from cells of slightly less and more volume with the shape and atoms relaxed, at 0 K", "program": "dft", "known_error": "In our tests of r²SCAN on three strongly magnetic metals, the net moment's fall with pressure was within 12% of the measured one in two of them, but three times too small in YFe₂, and in 29 crystals whose d ln m/d ln V was 1 or more, another meta-GGA found no magnetic order in half, and typically differed by a factor of two in the rest."}, "notes": ["The values leave out spin–orbit coupling."], "caution": "The crystal's structure or ground state is in some doubt; see the notes after the results.", "structure": {"cell": {"a": 4.048, "c": 14.309}, "sites": [["Ti", "4e", 0, 0, 0.1568], ["Ta", "4c", 0, 0.5, 0], ["Sb", "4e", 0, 0, 0.3526]], "relaxed_in": "r²SCAN", "starting_structure": "a calculated one from the Alexandria database"}, "values": {"log_moment_slope_with_log_volume": 8.41, "hydrostatic_bulk_modulus_GPa": 117}, "ground_state": {"method": "r²SCAN", "program": "dft", "energy_above_hull_meV_per_atom": 5, "magnetic_order": "antiferromagnetic"}, "notes_on_the_results": {"notes": ["With 2% less and more volume (steps of 0.02 in ln V), and the shape and atoms relaxed, in the same magnetic order, the pressure changes by +2.51 and −2.15 GPa, which is a bulk modulus of 117 GPa. Each 1% of volume changes a by 0.42% and c by 0.16%.", "The integral of the spin density's size, which is 0.28 μB per atom, changes by −15.76% when squeezed and by +17.87% when stretched, so d ln m/d ln V is 8.41.", "The remaining notes are on the crystal's structure and ground state.", "Only some starts reach its moments, and DFT often gives such a metal moments that the real one lacks, so this one's may not be real."]}, "run_times": {"this_property": ["r²SCAN relaxation in a fixed cell, 8 runs (12 atoms, 420 k-points, spin-polarised): from 31 s (2 steps) to 57 s (4 steps) on 16 vCPUs (AMD EPYC), summing to 6.5 min."]}}